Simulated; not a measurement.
{"formula": "MgZn2Ga7", "space_group": "Cmmm", "property": "optical response and colour of a metal", "method": {"name": "r²SCAN", "program": "dft", "known_error": "In our tests on 21 metals, its reflectance near 633 nm missed the measured one by 4 percentage points in the median, but by 19 to 28 in copper, TiN and AuAl₂, and in an earlier test by 38 in VN."}, "notes": ["The spectrum is that of independent particles, without local fields or spin–orbit coupling. The free electrons' damping isn't calculated, but taken as 0.1 eV. The transitions between bands are smeared by 0.1 eV, and their lifetimes, which would smooth peaks and dips, are left out.", "A reflectance is a flat surface's at normal incidence, and the colour is that of its mirror reflection in daylight. They and ε are means over polarisations. The film is free-standing and has that mean ε, and the sunlight is AM1.5G. The sphere is far smaller than the wavelength, and a value for a range is a mean over photon energy.", "The lowest plasmon is taken as the first energy at which ε₁ rises through zero with an ε₂ under 2, or under 5 if that zero is sharp. The strongest peak of energy loss can lie far higher. Over 8 eV ε₁ often grazes zero, so the plasmon can be many eV wide, and another zero could have counted. Its energy hasn't been tested against measurement."], "structure": {"cell": {"a": 8.445, "b": 15.035, "c": 2.963}, "sites": [["Mg", "2a", 0, 0, 0], ["Zn", "4j", 0, 0.3249, 0.5], ["Ga", "2c", 0.5, 0, 0.5], ["Ga", "4i", 0, 0.1861, 0], ["Ga", "8q", 0.2302, 0.0988, 0.5]], "relaxed_in": "r²SCAN", "starting_structure": "a calculated one from the Alexandria database"}, "values": {"unscreened_plasma_energy_of_free_electrons_eV": 6.37, "least_unscreened_plasma_energy_over_polarisations_eV": 5.08, "polarisation_of_plasmon_and_onset": "along c", "lowest_plasmon_eV": 13.22, "interband_onset_eV": null, "reflectance_percent": {"450 nm": 81, "550 nm": 81, "633 nm": 81, "650 nm": 80}, "permittivity_at_633_nm": {"ε1": -38, "ε2": 44}, "interband_ε2": {"0.5 eV": 98, "0.75 eV": 79, "1 eV": 53, "1.25 eV": 49, "1.5 eV": 66, "2 eV": 40, "3 eV": 12, "5 eV": 2.4}, "plasmonic_quality_−ε1/ε2_at_633_nm": 0.86, "colour_CIELAB": {"L*": 92, "a*": 0, "b*": 0, "C*": 0}, "sunlight_absorbed_by_an_opaque_piece_percent": 22, "daylight_through_a_10_nm_film_percent": 9, "width_of_hyperbolic_range_eV": 0.0, "absorption_of_a_small_sphere_in_water_um2_per_um3": {"400 to 700 nm": 5.7, "700 to 1350 nm": 2.0}, "mean_interband_ε2_from_800_to_2500_nm": 65}, "ground_state": {"method": "r²SCAN", "program": "dft", "energy_above_hull_meV_per_atom": 128, "magnetic_order": "none"}, "notes_on_the_results": {"notes": ["The free electrons' plasma energy is 6.37 eV (6.0 along a, 5.1 along b and 7.7 along c). The plasmon is given for light polarised along c, where the crystal conducts best. With the transitions between bands, the lowest plasmon lies at 13.22 eV, where that polarisation's ε₁ rises through zero and ε₂, with the free electrons' part, is 0.22.", "Up to 8 eV, the mean ε₂ of the transitions between bands has a local peak of 74 at 1.6 eV. For light polarised along c, the ε₂ of the transitions between bands is already over 1 at 0.3 eV, the lowest energy that is looked at, so no onset is given. A clear window, in which it stays under 1 just above the plasmon, is looked for only where the plasmon lies under 5 eV.", "At 633 nm, depending on the polarisation, it reflects 80% along a, 81% along b and 82% along c, a contrast of 3 points by the unrounded values.", "The absorption of a small sphere of it in water has no strong, clear peak between 0.5 and 5 eV, but rises to 58 μm² per μm³ by 5 eV. The sphere's plasmon needs ε₁ near −3.5 and a small ε₂.", "From 0.74 eV to 1.60 eV, ε₁ is negative for one polarisation and positive for another. But to count as hyperbolic it has to be larger in size than ε₂ in both, and no such range is 0.05 eV wide. Within that stretch it comes nearest at 0.99 eV, where ε is −32 + 54i along a, 26 + 54i along b and −84 + 64i along c."]}, "run_times": {"this_property": ["r²SCAN single point with independent-particle optics (10 atoms, 300 k-points, 150-point k-mesh for the optics, 120 bands, k·p interpolation between the k-points): 2.7 min on 4 vCPUs (Intel Xeon)."]}}